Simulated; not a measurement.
{"formula": "Sr2InNbO6", "space_group": "P2_1/c", "property": "point defect", "of": {"defect": "N on O's site", "site": ["O", "4e", 0.1909, 0.206, 0.4646]}, "method": {"name": "DD-RSH-CAM supercell at one k-point, with the atoms held where r²SCAN left them after a search in PBEsol, and corrected for its size", "program": "VASP 6.6.1, with our DFT code for the band gap and the permittivities, and pydefect 0.10.1 for the correction", "known_error": "Four deep acceptors' levels were 0.4 to 1.2 eV deeper than measured."}, "notes": ["The remaining notes are on the crystal's structure and ground state.", "In a wide-gap oxide of Ti, V, Nb, Ta, Mo or W, the gap in r²SCAN is typically 0 to 15% below the measured edge of absorption, by our tests."], "caution": "Some of these results are doubtful; see the notes after them.", "values": {"host_band_gap_eV": 6.54, "stable_charges": [3, 2, 0, -1], "further_charges_may_be_stable": true, "transition_levels": [{"charges": "+3/+2", "above_valence_band_eV": 2.27, "below_conduction_band_eV": 4.27}, {"charges": "+2/0", "above_valence_band_eV": 2.68, "below_conduction_band_eV": 3.85}, {"charges": "0/-1", "above_valence_band_eV": 2.79, "below_conduction_band_eV": 3.75}]}, "structure": {"cell": {"a": 5.734, "b": 5.769, "c": 9.947, "beta": 125.29}, "sites": [["Sr", "4e", 0.2435, 0.0303, 0.7496], ["In", "2a", 0, 0, 0], ["Nb", "2d", 0.5, 0, 0.5], ["O", "4e", 0.1909, 0.206, 0.4646], ["O", "4e", 0.2579, 0.7257, 0.4623], ["O", "4e", 0.33, 0.0162, 0.2605]], "relaxed_in": "r²SCAN", "starting_structure": "a measured one from the Crystallography Open Database"}, "ground_state": {"method": "r²SCAN", "program": "our DFT code", "energy_above_hull_meV_per_atom": 0, "magnetic_order": "none"}, "notes_on_the_results": {"notes": ["Charges from +3 to −1 were calculated, in a supercell of 80 atoms whose images lie 11.5 Å apart. There, at one mean-value k-point, away from Γ, VASP relaxed 20 defect structures with PBEsol, and then, with r²SCAN, the best at each charge that the defect held. A relaxation stops, often at its first step in the second functional, once it is predicted to gain under 4 meV more in the first or 8 meV in the second, and that gain is counted. One that runs out of steps may have up to 50 meV left. The size correction (after Kumagai and Oba) uses a static permittivity of 23 to 26 by axis. Of three sites it is on the one that is lowest at a charge of −1, by 0.01 and 0.03 eV in PBEsol. Its other charges were started only there, and on another site its levels may differ.", "VASP then ran DD-RSH-CAM on five of the defect's structures and on the perfect cell, with the atoms held. Those are the states that were stable in r²SCAN or might become so, and the hybrid hasn't tested any other charge. The valence-band top is the perfect cell's highest level, moved by r²SCAN's step from its k-point to the true top, and the gap of 6.5 eV is DD-RSH-CAM's by our DFT code. DD-RSH-CAM's share of exact exchange falls from 100% at short range to 23% at long range, which is the inverse of the crystal's electronic permittivity, and is half way between at 0.3 Å. Where a band edge is made of d levels whose shell isn't full, DD-RSH-CAM's gap can be far too wide: by 1 to 3 eV in the monoxides from MnO to NiO (Liu et al., 2020, J. Phys.: Condens. Matter 32, 015502). In our tests it is 0.7 eV too wide in TiO₂, whose shell is empty, and in LiCoO₂, whose cobalt has no moment, it is 6.5 eV where HSE06 gives 4.2.", "As the Fermi level rises through the gap, the defect's charge goes from +3 to +2, then 0, then −1. (+3/+2) lies 2.27 eV above the valence-band top and 4.27 eV below the conduction-band bottom. (+2/0) lies 2.68 eV above the valence-band top and 3.85 eV below the conduction-band bottom. It takes more than one electron at once, but there the charge +1 lies 0.08 eV higher, so near that a negative U isn't shown. (0/−1) lies 2.79 eV above the valence-band top and 3.75 eV below the conduction-band bottom.", "Counting from the valence-band top, the study from r²SCAN's energies, in HSE06's gap of 5.3 eV, has (+3/+2) at 1.37 eV; (+2/0) at 1.70 eV; (0/−1) at 1.92 eV. That puts (+3/+2) 3.91 eV, (+2/0) 3.57 eV and (0/−1) 3.35 eV below HSE06's conduction-band bottom.", "At a charge of −1, it has 1 Nb at 1.88 Å, 1 In at 2.12 Å and 1 Sr at 2.58 Å, where O had 1 Nb at 1.99 Å, 1 In at 2.16 Å and 1 Sr at 2.54 Å. At a charge of 0, with one unpaired electron and 70% of the atoms' spin on one N, it has 1 Nb at 2.06 Å, 1 In at 2.15 Å and 2 Sr at 2.65 to 2.78 Å, where O had 1 Nb at 1.99 Å, 1 In at 2.16 Å and 2 Sr at 2.54 to 2.78 Å. At a charge of +2, with one unpaired electron and 62% of the atoms' spin on one N, it has 1 O at 1.37 Å, 1 Nb at 2.07 Å and 1 Sr at 2.47 Å, where O had 1 Nb at 1.99 Å, 1 In at 2.16 Å and 1 Sr at 2.54 Å (of which 1 In is now 3.38 Å away), and lies 1.4 Å off the site. At a charge of +3, it has 2 O at 1.43 to 1.51 Å and 1 Nb at 2.04 Å, where O had 1 Nb at 1.99 Å, 1 In at 2.16 Å and 1 Sr at 2.54 Å (of which 1 Sr is now 2.82 Å away and 1 In is now 3.51 Å away), and lies 1.5 Å off the site.", "At a charge of +3, DD-RSH-CAM leaves a force of 1.3 eV/Å, net of any in the perfect cell, on an atom, so that state might gain up to some tenths of an eV by relaxing.", "No charge more positive than +3 was calculated, though it may reach one, so a level may be missing. Only the nearest neighbours are listed, so longer bonds may be left out.", "The remaining notes are on the crystal's structure and ground state.", "Learned potentials relaxed some other structures of this formula and put them higher, and DFT didn't calculate them, so one may still be lower."]}, "run_times": {"this_property": ["Our DFT code, r²SCAN DFPT permittivity and Born charges with their ground state (20 atoms, 36 k-points, further k-points of its own for the field's response): 18 s on 16 vCPUs (AMD EPYC).", "Our DFT code, RPA@r²SCAN dielectric matrix at one q-point with its ground state (20 atoms, 2 k-points, 1,120 empty bands, 150 eV screening cutoff): 29 s on 16 vCPUs (AMD EPYC).", "Our DFT code, DD-RSH-CAM single point (20 atoms, 24 k-points): 54 s on 16 vCPUs (AMD EPYC).", "Our DFT code, DD-RSH-CAM's screened stand-in single point with band energies (20 atoms, 24 k-points, bands at 5 k-points): 1.9 min on 16 vCPUs (AMD EPYC).", "Our DFT code, r²SCAN single point (20 atoms, 36 k-points): 15 s on 4 vCPUs (AMD EPYC).", "Our DFT code, HSE06 single point with band energies (20 atoms, 24 k-points, bands at 5 k-points): 77 s on 16 vCPUs (AMD EPYC).", "Our DFT code, r²SCAN single point with band energies (20 atoms, 64 k-points, bands at 4 k-points): 15 s on 4 vCPUs (AMD EPYC).", "Our DFT code, r²SCAN DFPT Γ-point phonons, permittivity and Born charges with their ground state (20 atoms, 36 k-points, further k-points of its own for the field's response): 1.8 min on 16 vCPUs (Intel Xeon).", "pydefect, finite-size charge corrections, 26 runs: 2 to 3 s each on 4 vCPUs, summing to 58 s.", "Its runs, timed or not, include those on the perfect crystal, and the semilocal search for the defect's structures."]}}